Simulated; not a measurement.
{"formula": "Sc2IrPt", "space_group": "Fm-3m", "property": "Bader charges", "method": {"name": "r²SCAN, with Bader's analysis of the density", "program": "our DFT code", "known_error": "In our tests on over 100 crystals, our DFT code's and VASP's mean charges of an element differed by 0.01 e in the median, and by about 0.3 e at most, in perchlorates, where our DFT code's match a calculation with all the electrons."}, "notes": ["A Bader charge is not an oxidation state: in a salt it's usually smaller, and in an alloy it also counts how the atoms share the space.", "Our own script averages the atoms' charges, and gives any maximum of the density on a bond between two like atoms of a non-metal or metalloid to those atoms.", "Electrons between the atoms, as in an electride, count as an atom's unless the density has a maximum there.", "The values leave out spin–orbit coupling."], "caution": "The crystal's structure or ground state is in some doubt; see the notes after the results.", "structure": {"cell": {"a": 6.499}, "sites": [["Sc", "8c", 0.25, 0.25, 0.25], ["Ir", "4a", 0, 0, 0], ["Pt", "4b", 0.5, 0.5, 0.5]], "relaxed_in": "r²SCAN", "starting_structure": "a calculated one from the Alexandria database"}, "values": {"mean_charges_e": {"Sc": 1.66, "Ir": -1.72, "Pt": -1.6}, "mean_basin_volumes_Å3": {"Sc": 9.8, "Ir": 25.0, "Pt": 24.1}}, "ground_state": {"method": "r²SCAN", "program": "our DFT code", "energy_above_hull_meV_per_atom": 35, "magnetic_order": "none"}, "notes_on_the_results": {"notes": ["The remaining notes are on the crystal's structure and ground state.", "Another structure of this formula, one from Alexandria in space group P4/mmm, lies 21 meV per atom below the crystal."]}, "run_times": {"this_property": ["Our DFT code, r²SCAN single point with Bader charges (4 atoms, 15×15×15 k-mesh): 9 s on 4 vCPUs (Intel Xeon)."]}}